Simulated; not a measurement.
{"title": "COF₂ replacing OH on (*O)₃Si(OH), on α-cristobalite SiO₂(101) with 4.9 single silanols per nm²", "sort": "exchange of an end group", "process": "chemical etching, by neutral molecules or atoms in a vacuum, with no ions, light or solvent", "equation": "(*O)₃Si(OH) + COF₂(g) → (*O)₃SiF + COF(OH)(g)", "notation": "A star marks an atom that is bound to the rest of the solid, a dot a dangling bond, and (g) one molecule or atom in the gas.", "surface": "α-cristobalite SiO₂(101) with 4.9 single silanols per nm².", "molecules": ["COF₂, carbonyl fluoride"], "series": [{"series": "A molecule breaks one of a surface atom's bonds (the proton's relay: none; the surface: α-cristobalite SiO₂(101) with 4.9 single silanols per nm²; the site: 1; the bond: to OH; the atom's end groups: (OH); the atom's bonds to the solid: 3)", "what_changes": "the etchant", "here": "COF₂"}, {"series": "A molecule breaks one of a surface atom's bonds (the etchant: COF₂; the proton's relay: none; the atom's end groups: (OH); the atom's bonds to the solid: 3; the kind of bond: an end group's)", "what_changes": "the surface and its site", "here": "α-cristobalite SiO₂(101) with 4.9 single silanols per nm²; site 1; (*O)₃Si(OH); bond to OH"}], "method": {"slab": "The slab was cut from the bulk crystal, with two sheets of tetrahedra. Its lowest layers are held at the bulk's places, and their cut bonds are capped with H. Its top was annealed with the learned potential PET-MAD-S 1.6, and r²SCAN+rVV10 then chose among several forms. For this record DFT relaxed all but the 40 held atoms of the slab's 112 (Si₃₂H₁₆O₆₄), in a periodic cell of 12.86 by 12.86 Å at 99° (1.63 nm²) that is 25 Å high.", "dft": "Plane-wave PAW DFT, with a cutoff of 570 eV (around which the plane waves fade out), the Γ point alone, Gaussian smearing of 0.01 eV and a dipole correction. Each gas is one molecule in a box, at the same cutoff. Structures were converged on r²SCAN+rVV10's own forces, to 0.03 eV/Å unless a doubt says otherwise, by our optimiser, in which a learned potential only chooses the next point. Each energy is then a single point with a search for lower electronic states, magnetic ones included. The values in HSE06-D3(BJ), rev-vdW-DF2, RPBE and ωB97M-V are such single points on r²SCAN+rVV10's structures, and not those methods' own minima or saddles. RPBE has no dispersion term, so can put a state that dispersion binds, as it does a large adsorbed molecule, far too high.", "search": "Paths were searched with the potential PET-MAD (PET-MAD-S 1.6, learned from r²SCAN without spin), with D3(BJ) added. From 1 choice of reacting atoms it relaxed 179 poses with the bonds half made, tried to climb from 26 of them to saddles, and drove the bonds from 16 other starts, and found 16 paths, repeats included. 2 of the lowest paths were then tried in DFT. The record gives one that runs downhill from the gas if there is one, and otherwise the lowest, preferring those without side reactions. Each saddle has a negative curvature in DFT, and was followed down on both sides. A lower path, or another reaction altogether, may exist. Any barrier between the gas and the path's start wasn't searched for in DFT. Beside those counts, a second search from 40 new starts, with another learned potential, offered DFT no further path. The lowest product was also sought by a second search, from new starts.", "clusters": "A value “on a cluster” is the slab's in ωB97M-V, plus the named method's less ωB97M-V's on CH4F2O5Si, which is cut from each structure around the reacting atoms, with H on its 3 cut bonds. A gas is its own cluster. Those runs are the DFT code's, all-electron and scalar-relativistic, with the functionals in x2c-TZVPPall with added diffuse functions, and with no counterpoise correction. CCSD(T) is on restricted Hartree–Fock orbitals, with a frozen core and frozen natural orbitals, in x2c-TZVPPall, and MP2 adds the step to x2c-QZVPPall with diffuse functions, without extrapolating. Whatever the cluster leaves out, such as most of a molecule's binding by dispersion, stays the hybrid's. As a test of the cut, the change from r²SCAN+rVV10 to ωB97M-V in the barrier differs by 0.01 eV between cluster and slab, or 0% of that value.", "zero_point_terms": "They are harmonic, from the vibrations of 10 atoms at and around the reacting bonds, with all the others held.", "warnings": "The optimiser's points go through the program's interface for dynamics, which can warn of a trajectory's energy whenever the search jumps to an unrelated structure. A real change of electronic state at a given structure shows against its single point, and is then listed as a doubt."}, "known_errors": ["Where 17 saddles from the same search were set against experiments, mostly for small molecules on silicon and metals, r²SCAN+rVV10's energy from the gas was off by 0.38 eV on average (70% of their mean size), and too low in 16. Against seven measured activation energies of eliminations from silanes, halodisilanes and germanes in the gas, r²SCAN+rVV10 with zero-point terms was off by 0.18 eV on average (8%), and missed our mark on the changes between like reactions (0.28 eV off, or about 100% of their mean size). On those molecules ωB97M-V (7%) and CCSD(T) (5%) met our marks. The highest step of one atom's removal didn't predict the measured activation energies of eight whole etches of Si and SiO₂, and missed our mark. Three of those, all by halogens or their atoms, had a stage for which no path to a stable product was found, and the other five were off by 0.8 eV on average (about 80%).", "In a random 44 steps with a whole barrier, a harder search from another seed moved that by a mean 0.04 eV (3%), and lowered no highest saddle by over 0.05 eV, but in two it found only a barrier 0.3 or 0.5 eV (5 or 48%) higher. Of eight with a partial or stray path, it lowered one by 1.05 eV (75% of those barriers' mean). Of 11 with no barrier, it gave a saddle in one. ", "Energies are electronic ones, extrapolated to no smearing, with no zero-point, thermal or entropy terms and no spin–orbit coupling. They hold for this slab and coverage, and the slab's size wasn't varied for this case."], "reacting_bonds": {"mechanism_searched": "The reacting Si atom gains F, and the O atom from which it parts gains COF.", "site_and_mechanism": "directly", "bonds_to_form": ["Si81–F115", "O105–C113"], "bonds_to_break": ["F115–C113", "Si81–O105"]}, "outcome": "One saddle was found on the path.", "values": [{"quantity": "barrier", "definition": "The energy of the saddle less that of the adsorbed complex. The path itself starts 0.05 eV above the latter, and no barrier between those two was calculated.", "eV": {"r²SCAN+rVV10": 1.14, "CCSD(T) on a cluster": 1.42, "HSE06-D3(BJ)": 1.27, "rev-vdW-DF2": 1.07, "RPBE": 1.44, "ωB97M-V": 1.28}, "agreement": "The slab's 4 methods with dispersion span 0.21 eV, or 18% of r²SCAN+rVV10's value.", "zero_point_term_to_add_eV": {"r²SCAN+rVV10": -0.01}}, {"quantity": "saddle's energy from the gas", "definition": "The energy of the saddle less that of the reactants apart. It's negative where the saddle lies below the gas's level.", "eV": {"r²SCAN+rVV10": 0.68, "CCSD(T) on a cluster": 1.0, "HSE06-D3(BJ)": 0.88, "rev-vdW-DF2": 0.71, "RPBE": 1.42, "ωB97M-V": 0.86}, "agreement": "The slab's 4 methods with dispersion agree on the sign, and span 0.20 eV, or 29% of r²SCAN+rVV10's value. RPBE, without dispersion, has the same sign as r²SCAN+rVV10.", "zero_point_term_to_add_eV": {"r²SCAN+rVV10": 0.02}}, {"quantity": "reverse barrier", "definition": "The energy of the saddle less that of the path's end.", "eV": {"r²SCAN+rVV10": 2.16, "CCSD(T) on a cluster": 2.41, "HSE06-D3(BJ)": 2.3, "rev-vdW-DF2": 2.09, "RPBE": 2.38, "ωB97M-V": 2.25}, "agreement": "The slab's 4 methods with dispersion span 0.21 eV, or 10% of r²SCAN+rVV10's value.", "zero_point_term_to_add_eV": {"r²SCAN+rVV10": -0.04}}, {"quantity": "adsorption energy", "definition": "The energy of the adsorbed complex less that of the reactants apart. It's negative where the gas binds, before it reacts. Only places near the reacting sites were searched.", "eV": {"r²SCAN+rVV10": -0.46, "CCSD(T) on a cluster": -0.42, "HSE06-D3(BJ)": -0.4, "rev-vdW-DF2": -0.35, "RPBE": -0.01, "ωB97M-V": -0.42}, "agreement": "The slab's 4 methods with dispersion agree on the sign, and span 0.11 eV, or 24% of r²SCAN+rVV10's value.", "zero_point_term_to_add_eV": {"r²SCAN+rVV10": 0.03}}, {"quantity": "reaction energy", "definition": "The energy of the products apart less that of the reactants apart. It's negative where the step releases energy. The surface after was relaxed from this path's end, and may not be in its lowest form.", "eV": {"r²SCAN+rVV10": -0.72, "CCSD(T) on a cluster": -0.73, "HSE06-D3(BJ)": -0.72, "rev-vdW-DF2": -0.69, "RPBE": -0.78, "ωB97M-V": -0.69}, "agreement": "The slab's 4 methods with dispersion agree on the sign, and span 0.03 eV, or 4% of r²SCAN+rVV10's value. RPBE, without dispersion, has the same sign as r²SCAN+rVV10.", "zero_point_term_to_add_eV": {"r²SCAN+rVV10": 0.04}}, {"quantity": "reaction energy before anything leaves", "definition": "The energy of the path's end less that of the reactants apart.", "eV": {"r²SCAN+rVV10": -1.48, "CCSD(T) on a cluster": -1.42, "HSE06-D3(BJ)": -1.42, "rev-vdW-DF2": -1.38, "RPBE": -0.96, "ωB97M-V": -1.39}, "agreement": "The slab's 4 methods with dispersion agree on the sign, and span 0.10 eV, or 7% of r²SCAN+rVV10's value. RPBE, without dispersion, has the same sign as r²SCAN+rVV10.", "zero_point_term_to_add_eV": {"r²SCAN+rVV10": 0.06}}, {"quantity": "desorption energy of what leaves", "definition": "The energy of the products apart less that of the path's end. It includes the surface's relaxation afterwards, and no barrier to it was searched for.", "eV": {"r²SCAN+rVV10": 0.76, "CCSD(T) on a cluster": 0.69, "HSE06-D3(BJ)": 0.7, "rev-vdW-DF2": 0.69, "RPBE": 0.18, "ωB97M-V": 0.7}, "agreement": "The slab's 4 methods with dispersion agree on the sign, and span 0.07 eV, or 9% of r²SCAN+rVV10's value. RPBE, without dispersion, has the same sign as r²SCAN+rVV10.", "zero_point_term_to_add_eV": {"r²SCAN+rVV10": -0.03}}], "rate_constants": {"about": "log₁₀ of rates in s⁻¹ over one saddle at one site, by harmonic transition-state theory. Each takes its method's energies, and r²SCAN+rVV10's quantum vibrations of the atoms that the zero-point terms cover, with those under 50 cm⁻¹ raised to that. The spread is that of the methods with dispersion. It isn't the whole error, since tunnelling, other paths, anharmonic motion and the other atoms' entropy are left out. None is given where a barrier is too low for the theory, or from a molecule that the method binds by under 3kT. They haven't been checked against measurements, and aren't rates of growth or etching.", "tables": [{"of": "From the gas over the saddle. It's for a free site and an ideal gas at 1 Torr, and holds while adsorbed molecules mostly desorb again. None is given where they would mostly fill the site.", "rates": [{"celsius": 25, "log10_per_second": {"r²SCAN+rVV10": -12.1, "CCSD(T) on a cluster": -17.5, "HSE06-D3(BJ)": -15.5, "rev-vdW-DF2": -12.7, "RPBE": -24.7, "ωB97M-V": -15.2}, "spread_in_decades": 5.4}, {"celsius": 250, "log10_per_second": {"r²SCAN+rVV10": -7.0, "CCSD(T) on a cluster": -10.1, "HSE06-D3(BJ)": -8.9, "rev-vdW-DF2": -7.3, "RPBE": -14.1, "ωB97M-V": -8.7}, "spread_in_decades": 3.1}, {"celsius": 600, "log10_per_second": {"r²SCAN+rVV10": -4.1, "CCSD(T) on a cluster": -5.9, "HSE06-D3(BJ)": -5.2, "rev-vdW-DF2": -4.3, "RPBE": -8.4, "ωB97M-V": -5.1}, "spread_in_decades": 1.8}]}, {"of": "From the adsorbed complex over the saddle. The molecule can desorb instead, so this doesn't rank gases by how readily they react.", "rates": [{"celsius": 25, "log10_per_second": {"r²SCAN+rVV10": -7.8, "CCSD(T) on a cluster": -12.7, "HSE06-D3(BJ)": -10.2, "rev-vdW-DF2": -6.7, "RPBE": null, "ωB97M-V": -10.4}, "spread_in_decades": 6.0}, {"celsius": 250, "log10_per_second": {"r²SCAN+rVV10": 0.1, "CCSD(T) on a cluster": -2.6, "HSE06-D3(BJ)": -1.2, "rev-vdW-DF2": 0.8, "RPBE": null, "ωB97M-V": -1.3}, "spread_in_decades": 3.4}, {"celsius": 600, "log10_per_second": {"r²SCAN+rVV10": 4.3, "CCSD(T) on a cluster": 2.7, "HSE06-D3(BJ)": 3.5, "rev-vdW-DF2": 4.7, "RPBE": null, "ωB97M-V": 3.4}, "spread_in_decades": 2.0}]}, {"of": "Backwards from the path's end over the saddle. The molecule can desorb instead, so this doesn't rank gases by how readily they react.", "rates": [{"celsius": 25, "log10_per_second": {"r²SCAN+rVV10": -24.4, "CCSD(T) on a cluster": -28.6, "HSE06-D3(BJ)": -26.6, "rev-vdW-DF2": -23.2, "RPBE": -28.1, "ωB97M-V": -25.8}, "spread_in_decades": 5.4}, {"celsius": 250, "log10_per_second": {"r²SCAN+rVV10": -9.0, "CCSD(T) on a cluster": -11.4, "HSE06-D3(BJ)": -10.3, "rev-vdW-DF2": -8.4, "RPBE": -11.1, "ωB97M-V": -9.8}, "spread_in_decades": 3.0}, {"celsius": 600, "log10_per_second": {"r²SCAN+rVV10": -0.8, "CCSD(T) on a cluster": -2.3, "HSE06-D3(BJ)": -1.6, "rev-vdW-DF2": -0.4, "RPBE": null, "ωB97M-V": -1.3}, "spread_in_decades": 1.9}]}]}, "notes": ["A separate search over sites and conformers found no product of this equation alone that lies more than 0.05 eV below this path's."], "states": {"about": "All of these are r²SCAN+rVV10's, unless a key names another method. An atom's number is its place in the cell, and a bonded neighbour is any atom within about 1.3 times the sum of the covalent radii, which at a saddle can be a mere contact. Energies count from the surface before the step, with any arriving gas far away. An imaginary wavenumber is from DFT's curvature along a direction that the optimiser's model gave, so its size is a lower limit. Stiff vibrations are the harmonic ones above 1300 cm⁻¹, of the atoms around the reacting bonds alone. A slab's gap and edges are those of the whole thin slab at its k-points, surface states and underside included, so they aren't the material's own. Where a molecule has no bound empty level, its LUMO is a state of its box. The dipole is the whole cell's, and is positive where its positive end is on top.", "in_order": [{"state": "the surface before the step", "is": "a minimum", "lengths_Å": {"Si81–O105": 1.63}, "stiff_vibrations_per_cm": [3803], "bonded_neighbours_Å": {"Si81": "O85 1.62, O78 1.62, O57 1.62, O105 1.63", "O105": "H109 0.96, Si81 1.63"}, "bader_charges_e": {"Si81": 3.35, "O105": -1.45}, "gap_eV": {"r²SCAN+rVV10": 6.72, "HSE06-D3(BJ)": 7.77}, "band_edges_from_the_vacuum_eV": {"r²SCAN+rVV10": {"highest_filled": -8.31, "lowest_empty": -1.59}, "HSE06-D3(BJ)": {"highest_filled": -9.17, "lowest_empty": -1.4}}, "dipole_e_Å": -0.08}, {"state": "the arriving gas", "is": "a molecule of COF₂", "lengths_Å": {"F115–C113": 1.32}, "stiff_vibrations_per_cm": [1957], "bonded_neighbours_Å": {"C113": "O114 1.17, F116 1.32, F115 1.32", "F115": "C113 1.32"}, "bader_charges_e": {"C113": 2.49, "F115": -0.65}, "homo_lumo_gap_eV": {"r²SCAN+rVV10": 7.52, "HSE06-D3(BJ)": 9.08}}, {"state": "the adsorbed complex", "is": "a minimum off the path, the lowest that was found with the gas whole, which may lie at another site", "energy_eV": -0.46, "lengths_Å": {"F115–C113": 1.31, "O114–H110": 1.92, "C113–O105": 2.61}, "stiff_vibrations_per_cm": [1902, 3767], "bonded_neighbours_Å": {"O105": "H109 0.96, Si81 1.63", "H110": "O106 0.97", "C113": "O114 1.18, F116 1.30, F115 1.31", "O114": "C113 1.18", "F115": "C113 1.31"}, "bader_charges_e": {"O105": -1.45, "H110": 0.64, "C113": 2.54, "O114": -1.23, "F115": -0.66, "sum over the atoms from the gas": 0.0}, "gap_eV": {"r²SCAN+rVV10": 6.19, "HSE06-D3(BJ)": 7.57}, "dipole_e_Å": 0.1}, {"state": "the path's start", "is": "a minimum", "energy_eV": -0.41, "lengths_Å": {"Si81–F115": 3.67, "O105–C113": 2.58, "F115–C113": 1.31, "Si81–O105": 1.63}}, {"state": "the saddle", "is": "a saddle", "energy_eV": 0.68, "lengths_Å": {"Si81–F115": 2.02, "O105–C113": 1.52, "F115–C113": 1.61, "Si81–O105": 1.76}, "angles_deg": {"C113–F115–Si81": 94, "O105–Si81–F115": 68, "F115–C113–O105": 86, "Si81–O105–C113": 109}, "imaginary_wavenumber_per_cm": 240, "stiff_vibrations_per_cm": [1385, 1771, 2832], "bonded_neighbours_Å": {"Si81": "O85 1.61, O78 1.61, O57 1.65, O105 1.76, F115 2.02", "O105": "H109 1.01, C113 1.52, Si81 1.76", "C113": "O114 1.20, O105 1.52, F116 1.33, F115 1.61", "F115": "C113 1.61, Si81 2.02"}, "bader_charges_e": {"Si81": 3.37, "O105": -1.3, "C113": 2.33, "F115": -0.66}, "gap_eV": {"r²SCAN+rVV10": 6.63, "HSE06-D3(BJ)": 7.75}, "dipole_e_Å": -0.3}, {"state": "the path's end", "is": "a minimum", "energy_eV": -1.48, "lengths_Å": {"Si81–F115": 1.58, "O105–C113": 1.3, "F115–C113": 2.86, "Si81–O105": 4.35}, "stiff_vibrations_per_cm": [1305, 1386, 1863, 3143], "bonded_neighbours_Å": {"Si81": "F115 1.58, O85 1.61, O78 1.61, O57 1.61", "O105": "H109 1.00, C113 1.30", "C113": "O114 1.20, O105 1.30, F116 1.34", "F115": "Si81 1.58"}, "bader_charges_e": {"Si81": 3.37, "O105": -1.23, "C113": 2.44, "F115": -0.86}, "gap_eV": {"r²SCAN+rVV10": 6.69, "HSE06-D3(BJ)": 7.81}, "dipole_e_Å": -0.31}, {"state": "the surface after the step", "is": "a minimum", "lengths_Å": {"Si81–F115": 1.57}, "bonded_neighbours_Å": {"Si81": "F115 1.57, O85 1.61, O57 1.61, O78 1.61", "F115": "Si81 1.57"}, "bader_charges_e": {"Si81": 3.37, "F115": -0.86}, "gap_eV": {"r²SCAN+rVV10": 6.7, "HSE06-D3(BJ)": 7.77}, "band_edges_from_the_vacuum_eV": {"r²SCAN+rVV10": {"highest_filled": -8.21, "lowest_empty": -1.52}, "HSE06-D3(BJ)": {"highest_filled": -9.13, "lowest_empty": -1.36}}, "dipole_e_Å": -0.06}, {"state": "the leaving gas", "is": "a molecule of CHO₂F", "lengths_Å": {"O105–C113": 1.33}, "stiff_vibrations_per_cm": [1382, 1889, 3776], "bonded_neighbours_Å": {"O105": "H109 0.97, C113 1.33", "C113": "O114 1.19, O105 1.33, F116 1.33"}, "bader_charges_e": {"O105": -1.15, "C113": 2.41}, "homo_lumo_gap_eV": {"r²SCAN+rVV10": 7.46, "HSE06-D3(BJ)": 8.37}}]}, "structures": {"about": "Positions in Å of the reacting groups and the atoms that hold them, with the vacuum along +z. The minima and saddles are r²SCAN+rVV10's. The slab is periodic in its plane, so two bonded atoms may be printed a cell apart.", "the path's start": "O57 5.24 11.12 11.59; O78 3.69 13.05 12.43; Si81 5.04 12.23 12.75; O85 6.28 13.27 12.82; O105 4.89 11.47 14.18; H109 4.93 10.50 14.16; C113 3.41 11.85 16.26; O114 2.72 10.91 16.09; F115 3.17 13.06 15.79; F116 4.48 11.90 17.00", "the saddle": "O57 5.26 11.15 11.60; O78 3.66 12.94 12.43; Si81 5.04 12.22 12.83; O85 6.34 13.17 12.83; O105 4.95 10.94 14.03; H109 4.94 9.93 13.90; C113 4.39 11.50 15.32; O114 3.25 11.27 15.60; F115 4.66 12.95 14.67; F116 5.38 11.43 16.20", "the path's end": "O57 5.25 11.18 11.64; O78 3.68 13.13 12.40; Si81 5.04 12.35 12.73; O85 6.29 13.36 12.82; O105 3.20 9.13 15.01; H109 4.08 8.71 14.79; C113 3.28 10.07 15.90; O114 2.43 10.87 16.14; F115 4.89 11.67 14.15; F116 4.44 10.06 16.56"}, "run_times": ["search for the step's paths with the learned potential PET-MAD and D3(BJ) (116 atoms): 2,892 s on 16 vCPUs (AMD EPYC).", "starts for a second search with the learned potential PET-MAD and D3(BJ) (116 atoms): 357 s on 8 vCPUs (AMD EPYC).", "searches for saddles and their ends with a learned potential, and not DFT (116 atoms): 78 s on one shared H100.", "r²SCAN+rVV10 relaxation, with the learned potential PET-MAD choosing the steps, 10 runs (111 to 116 atoms): 37 to 82 s each on 16 vCPUs (AMD EPYC).", "r²SCAN+rVV10 single point, with a search for lower electronic states, 13 runs (111 to 116 atoms): 43 to 162 s each on 16 vCPUs (AMD EPYC, Intel Xeon).", "r²SCAN+rVV10 relaxation of a molecule in the DFT code, with the learned potential PET-MAD choosing the steps, 3 runs (4 to 5 atoms): 18 to 34 s each on 8 vCPUs (AMD EPYC).", "r²SCAN+rVV10 single point of a molecule in the DFT code, with a search for lower electronic states, 3 runs (4 to 5 atoms): 19 to 23 s each on 8 vCPUs (AMD EPYC).", "r²SCAN+rVV10 search for saddles and their ends in the DFT code, with the learned potential PET-MAD choosing the steps (116 atoms): 511 s on 16 vCPUs (AMD EPYC).", "search for the lowest product with the learned potential PET-MAD and D3(BJ) (116 atoms): 238 s on 16 vCPUs (Intel Xeon).", "first guesses at the step's saddles with the learned potential PET-MAD and D3(BJ) (116 atoms): 275 s on 16 vCPUs (Intel Xeon).", "relaxations with a learned potential, and not DFT (111 atoms): 33 s on one shared H100.", "checks of the proposed structures with the learned potential PET-MAD and D3(BJ) (116 atoms): 52 s on 8 vCPUs (AMD EPYC).", "rev-vdW-DF2 single point of a molecule in the DFT code, with a search for lower electronic states, 2 runs (4 to 5 atoms): 10 to 14 s each on 8 vCPUs (AMD EPYC).", "RPBE single point of a molecule in the DFT code, with a search for lower electronic states, 2 runs (4 to 5 atoms): 6 to 12 s each on 8 vCPUs (AMD EPYC).", "HSE06-D3(BJ) single point of a molecule in the DFT code, with a search for lower electronic states, 2 runs (4 to 5 atoms): 17 to 23 s each on 8 vCPUs (AMD EPYC).", "ωB97M-V single point of a molecule in the DFT code, with a search for lower electronic states, 2 runs (4 to 5 atoms): 43 to 56 s each on 8 vCPUs (AMD EPYC).", "rev-vdW-DF2 single point, with a search for lower electronic states (112 atoms): 29 s on 16 vCPUs (AMD EPYC).", "RPBE single point, with a search for lower electronic states (112 atoms): 27 s on 16 vCPUs (AMD EPYC).", "HSE06-D3(BJ) single point, with a search for lower electronic states (112 atoms): 16 s on one H200.", "ωB97M-V single point, with a search for lower electronic states (112 atoms): 26 s on one H200.", "rev-vdW-DF2 single points on 4 structures in the DFT code, with a search for lower electronic states (116 atoms): 154 s on 16 vCPUs (AMD EPYC).", "RPBE single points on 4 structures in the DFT code, with a search for lower electronic states (116 atoms): 105 s on 16 vCPUs (AMD EPYC).", "HSE06-D3(BJ) single points on 4 structures in the DFT code, with a search for lower electronic states (116 atoms): 51 s on one H200.", "ωB97M-V single points on 4 structures in the DFT code, with a search for lower electronic states (116 atoms): 113 s on one H200.", "r²SCAN+rVV10 force constants by finite differences in the DFT code, 5 runs (111 to 116 atoms): 200 to 529 s each on 16 vCPUs (AMD EPYC).", "r²SCAN+rVV10 force constants by finite differences in the DFT code, 2 runs (4 to 5 atoms): 56 to 86 s each on 8 vCPUs (AMD EPYC).", "single points of a molecule or a capped cluster in HSE06-D3(BJ), ωB97M-V, r²SCAN+rVV10, in a triple-zeta basis, in the DFT code, 7 runs (4 to 13 atoms): 3 to 9 s each on 8 vCPUs (AMD EPYC).", "CCSD(T) of a molecule or a capped cluster in a triple-zeta basis, with MP2 in a quadruple-zeta one, in the DFT code, 4 runs (4 to 9 atoms): 9 to 23 s each on 8 vCPUs (AMD EPYC).", "CCSD(T) of a molecule or a capped cluster in a triple-zeta basis, with MP2 in a quadruple-zeta one, in the DFT code, 3 runs (13 atoms): 23 to 34 s each on 16 vCPUs (AMD EPYC)."]}